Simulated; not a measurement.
{"formula": "YGa3(BO3)4", "space_group": "R32", "property": "lattice thermal conductivity", "of": {"temperature_K": 300}, "method": {"name": "the phonons' Boltzmann equation with three-phonon, four-phonon and isotope scattering, and wave-like tunnelling between branches, on forces from r²SCAN", "program": "The DFT code, phono3py 4.13 and FourPhonon 1.3, with our own scripts for the force constants", "known_error": "In our test of r²SCAN near 300 K on 44 crystals that are bonded in three dimensions, it lay typically 13% above single crystals' measured values and 50% above polycrystals', and one in ten was off by a factor of 2."}, "notes": ["The crystal is taken as perfectly ordered, and any mixing of its elements on one kind of site, as in a solid solution, would usually lower the conductivity, and greatly if their masses differ widely.", "The conductivity is a mean over directions, for the perfect lattice as it is at 0 K, whether or not that survives to this temperature.", "The force constants were fitted to the forces in 70 randomly displaced supercells, with Born charges found by perturbation theory with r²SCAN.", "The strongest bonds set the cubic forces' share, which says little of a loosely held atom.", "The carriers' medians are weighted by the heat that each mode carries, and that of the free path needn't be the product of the other two. These medians follow whichever modes still carry the heat, so more scattering can raise them.", "Branches are counted from the lowest at each wavevector.", "The phonons' mesh has 375 wavevectors, and a listed mode's share of the heat is that of all its equivalent wavevectors together. The modes nearest Γ also stand for the longer waves that the mesh misses, so their shares, and those of the lowest frequencies, depend on the mesh. The four-phonon rates are sampled at random, so the lifetime and share of a mode that is scattered mostly that way can be far off.", "Tunnelling between branches is in the conductivity, and is left out of the shares of the heat and of the medians.", "An element's sites are numbered in the order in which the structure lists them.", "Wavevectors q are in the reciprocal axes of the conventional cell. After ≡ comes the shortest equivalent one.", "The remaining notes are on the crystal's structure and ground state.", "The gap in r²SCAN is typically 20 to 30% too narrow, by our tests."], "structure": {"cell": {"a": 9.45, "c": 7.433}, "sites": [["Y", "3a", 0, 0, 0], ["Ga", "9d", 0.5511, 0, 0], ["B", "3b", 0, 0, 0.5], ["B", "9e", 0.4465, 0, 0.5], ["O", "9e", 0.5919, 0, 0.5], ["O", "9e", 0.8543, 0, 0.5], ["O", "18f", 0.0272, 0.2123, 0.1832]], "relaxed_in": "r²SCAN", "starting_structure": "a calculated one from the Materials Project"}, "values": {"conductivity_W_per_m_K": 5.1, "conductivity_by_axis_W_per_m_K": {"a": 4.4, "b": 4.4, "c": 6.5}, "isotopically_pure_conductivity_W_per_m_K": 5.2, "conductivity_in_100_nm_grains_W_per_m_K": 4.1, "conductivity_by_axis_within_one_100_nm_grain_W_per_m_K": {"a": 3.7, "b": 3.7, "c": 4.9}, "frequency_below_which_heat_is_carried_in_100_nm_grains_cm-1": {"50%": 113, "90%": 258}, "percent_of_heat_by_the_lowest_three_branches_in_100_nm_grains": 51, "lattice_thermal_diffusivity_mm2_per_s": 1.9, "isochoric_heat_capacity_MJ_per_m3_K": 2.69, "heat_carriers": {"median_free_path_nm": 11, "median_speed_km_per_s": 3.1, "median_lifetime_ps": 3.4, "percent_of_heat_capacity_that_carries_half_the_heat": 2.0}, "frequency_below_which_heat_is_carried_cm-1": {"50%": 93, "90%": 237}, "percent_of_heat_by_frequency_cm-1": {"0 to 50": 15, "50 to 100": 39, "100 to 150": 22, "150 to 200": 10, "200 to 250": 6, "250 to 300": 3, "300 to 350": 1, "over 350": 4}, "percent_of_heat_by_branch": {"1": 19, "2": 27, "3": 14, "4": 9, "5": 5, "6": 5, "7 to 60": 23}, "modes_that_carry_the_most_heat": [{"branch": 3, "at": "q = (0, 0, 1/5)", "equivalent_wavevectors": 2, "frequency_cm-1": 65, "speed_km_per_s": 7.0, "lifetime_ps": 24, "percent_of_heat": 6.1}, {"branch": 2, "at": "q = (1/5, 0, 0)", "equivalent_wavevectors": 6, "frequency_cm-1": 36, "speed_km_per_s": 4.5, "lifetime_ps": 23, "percent_of_heat": 6.1}, {"branch": 2, "at": "q = (1/5, 0, 1/5)", "equivalent_wavevectors": 6, "frequency_cm-1": 52, "speed_km_per_s": 3.9, "lifetime_ps": 20, "percent_of_heat": 3.8}, {"branch": 1, "at": "q = (1/5, 0, 0)", "equivalent_wavevectors": 6, "frequency_cm-1": 26, "speed_km_per_s": 3.0, "lifetime_ps": 28, "percent_of_heat": 3.2}, {"branch": 4, "at": "q = (1/5, 0, 0)", "equivalent_wavevectors": 6, "frequency_cm-1": 68, "speed_km_per_s": 7.1, "lifetime_ps": 3.9, "percent_of_heat": 2.5}, {"branch": 2, "at": "q = (0, 1/5, 1/5)", "equivalent_wavevectors": 6, "frequency_cm-1": 53, "speed_km_per_s": 4.3, "lifetime_ps": 9.6, "percent_of_heat": 2.1}, {"branch": 2, "at": "q = (0, 0, 1/5)", "equivalent_wavevectors": 2, "frequency_cm-1": 33, "speed_km_per_s": 3.7, "lifetime_ps": 28, "percent_of_heat": 2.1}, {"branch": 1, "at": "q = (0, 0, 1/5)", "equivalent_wavevectors": 2, "frequency_cm-1": 31, "speed_km_per_s": 3.2, "lifetime_ps": 29, "percent_of_heat": 1.6}], "heat_capacity_weighted_anharmonic_linewidth_percent_of_frequency": 1.9, "cubic_forces_at_classical_thermal_displacements_percent_of_harmonic": 12, "four_phonon_percent_of_heat_carrying_phonons_scattering": 17, "tunnelling_percent_of_conductivity": 11}, "ground_state": {"method": "r²SCAN", "program": "dft", "energy_above_hull_meV_per_atom": 5, "magnetic_order": "none"}, "notes_on_the_results": {"notes": ["The conductivity would be 26% higher without four-phonon scattering, and unchanged in the relaxation-time approximation.", "Our own correction for the longest sound waves, which phono3py's mesh samples poorly, gives 12% of the conductivity.", "The grains' walls are taken to scatter every phonon. The conductivity in grains includes 0.55 W/(m K) of tunnelling, which was calculated again with the walls' scattering added to the modes' widths. The values by axis within one grain include tunnelling.", "Tunnelling isn't calculated again for the mean values without four-phonon scattering and with one isotope of each element, but is held at 0.55 W/(m K).", "By the fitted force constants, the lowest optical mode at Γ is 51 cm⁻¹, with 48% of its kinetic energy on O (32% on O1 and 14% on O3), 35% on Y and 15% on Ga; and the lowest mode of the waves that double the cell, at q = (0, 1/2, 1) ≡ (1/2, 1/2, 0), is 57 cm⁻¹, with 68% of its kinetic energy on O (55% on O1) and 24% on Ga. A mode can be low because its atoms are heavy, so these shares needn't show which atom is held most loosely.", "A separate calculation of its harmonic spectrum, by frozen waves, found no imaginary mode at its own wavevectors."]}, "run_times": {"this_property": ["Drawing of randomly displaced supercells: 2 s on 4 vCPUs (AMD EPYC).", "r²SCAN single point, 60 runs: from 6 s (60 atoms, 2×2×2 k-mesh) to 15 s (100 atoms, 9 k-points) on 16 vCPUs, summing to 9.2 min.", "r²SCAN single point, 14 runs: from 11 s (60 atoms, 4 k-points) to 19 s (80 atoms, 4 k-points) on 4 vCPUs (AMD EPYC), summing to 3.7 min.", "r²SCAN DFPT permittivity and Born charges with their ground state (20 atoms, 54 k-points, further k-points of its own for the field's response): 26 s on 4 vCPUs (Intel Xeon 6975P-C).", "phono3py and FourPhonon, phonon Boltzmann transport with three-phonon scattering and randomly sampled four-phonon processes, after a fit of force constants to given forces (20 atoms, 375 three-phonon q-points): 4.4 min on 16 vCPUs (AMD EPYC).", "Together these used 3.9 vCPU-hours."]}}